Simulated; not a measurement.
{"formula": "Cu3CdTi4O12", "space_group": "Im-3", "property": "relaxed structure and ground state", "method": {"name": "r²SCAN+D3", "program": "dft", "in_general": "The crystal is relaxed with density functional theory in a plane-wave PAW code, using r²SCAN+D3, with spin. That is r²SCAN, a meta-GGA functional, with the D3(BJ) correction for dispersion forces. DFT starts from a learned potential's guess (PET-MAD or PET-OMat) where that lies near the starting structure, and from the starting structure too where the guess goes far. A few collinear magnetic orders are tried wherever a moment survives, and the relaxation keeps the starting symmetry unless such an order lowers it. All this is at 0 K, for perfectly ordered crystals, without zero-point energy, spin–orbit coupling or a Hubbard U. D3 adds an attraction between pairs of atoms, whose strength goes by their elements and their numbers of neighbours. It is used with Becke–Johnson damping and without its three-body term. D4 has one, but its pair terms differ too, since they depend on charges and have other fitted numbers. In the binding between layers, chains or molecules, that difference outweighed the triples in about half of 38 crystals that we compared. For some elements the pairs' strength can change abruptly with the number of neighbours, which put steps of up to 75 meV per atom in the energies of their measured crystals as we scaled the cells. Such steps turned up with Cr, Mn, Fe, Co, Ni, Ge, Mo, Tc, Ru, Pd, In, Sn, W, Re, Tl and Pb, though seldom with some of them."}, "structure": {"cell": {"a": 7.362}, "sites": [["Cu", "6b", 0, 0.5, 0.5], ["Cd", "2a", 0, 0, 0], ["Ti", "8c", 0.25, 0.25, 0.25], ["O", "24g", 0, 0.1781, 0.3047]], "relaxed_in": "r²SCAN+D3", "starting_structure": "a measured one from the Crystallography Open Database", "before_relaxation": {"space_group": "Im-3", "cell": {"a": 7.39}, "sites": [["Cu", "6b", 0, 0.5, 0.5], ["Cd", "2a", 0, 0, 0], ["Ti", "8c", 0.25, 0.25, 0.25], ["O", "24g", 0, 0.173, 0.306]]}}, "values": {"volume_Å3_per_atom": 9.98, "density_g_per_cm3": 5.71, "formation_energy_eV_per_atom": -2.35, "band_gap_eV": 1.22, "least_direct_gap_eV": 1.32, "magnetic_order": "antiferromagnetic", "net_spin_moment_μB_per_formula_unit": 0.0, "largest_atomic_spin_moment_μB": 0.64}, "measured": ["Measured at an unlisted temperature: a = 7.390 Å (Izvestiya Akademii Nauk SSSR, Neorganicheskie Materialy 27, 1991, 1991; COD 1536897). The relaxed volume is 1.1% smaller. In the measured cell, the relaxed fractional coordinates put every atom within 0.04 Å of its measured place."], "notes_on_the_results": {"notes": ["Relaxed Cu₃CdTi₄O₁₂: space group Im-3, 20 atoms in the primitive cell, 9.98 Å³ per atom, 5.71 g/cm³", "Neighbours: Cu has 8 O (4 at 1.95 and 4 at 2.77 Å) [CuO₄ square, angles 85 to 95°; 4 more O at 3.26 Å]. Cd has 12 O at 2.60 Å [CdO₁₂ icosahedron]. Ti has 6 O at 1.96 Å [TiO₆ octahedron]. O has 2 Cu at 1.95 and 2.77 Å, 2 Ti at 1.96 Å and 1 Cd at 2.60 Å. The shortest Cu–Ti distance is 3.19 Å, Cd–Ti 3.19 Å, Cu–Cu 3.68 Å, Cu–Cd 3.68 Å and Ti–Ti 3.68 Å.", "Formation energy: −2.350 eV per atom, from fcc Cu (space group Fm-3m), hcp Cd (space group P6_3/mmc), ω-Ti (space group P6/mmm; r²SCAN+D3 puts this form 22 meV per atom lower than hcp Ti) and O₂ molecules.", "Magnetism: antiferromagnetic, with no net moment. Spins are opposed in all of the Cu–Cu pairs at 3.68 Å and in none at 5.21 Å. The spins form alternating (111) layers, 2.1 Å apart. The moments within atomic spheres, whose radii are about 0.4 of each atom's shortest bond and so grow with it, are Cu ±0.64, O ±0.07 μB.", "This is the lowest state found from five collinear starts. On the structure relaxed from parallel spins, rougher runs with fewer k-points give the states these energies in meV per Cu, by the share of Cu–Cu pairs that are opposed: this order (all at 3.68 Å), −7.0; 1/3 at 3.68 Å, −5.0; parallel, 0; 2/3 at 3.68 Å, +3.8. With the full k-points, and relaxed only where that promised a gain, this state lies 7.0 meV per Cu below parallel spins. This order promised next to none, so its structure is the one to which the parallel start relaxed. The list leaves out the state without moments, which lies at +320.", "Band gap (r²SCAN+D3): 1.22 eV, indirect. The least direct gap is 1.32 eV. That is in the zone of the magnetic cell, which is twice as large as the crystal's primitive cell and folds its bands."]}, "run_times": {"this_calculation": ["r²SCAN+D3 single point, 6 runs: from 7 s (20 atoms, 4×4×4 k-mesh, light settings) to 34 s (20 atoms, 6×6×6 k-mesh, spin-polarised) on 4 vCPUs (Intel Xeon), summing to 2.0 min.", "r²SCAN+D3 single point, 2 runs (40 atoms, spin-polarised): 11 s (32 k-points, light settings) and 14 s (108 k-points) on 16 vCPUs (AMD EPYC).", "r²SCAN+D3 relaxation (20 atoms, 5×5×5 k-mesh, spin-polarised, 5 steps): 14 s on 16 vCPUs (AMD EPYC).", "r²SCAN+D3 single point with band energies, 2 runs (40 atoms, 108 k-points, spin-polarised): 16 s (bands at 17 k-points) and 22 s (bands at 10 k-points) on 16 vCPUs.", "s-dftd3, D3 dispersion energies at several volumes (20 atoms): 1 s on 4 vCPUs (AMD EPYC).", "Together these used 28 vCPU-minutes."]}}